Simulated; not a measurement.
{"formula": "YScTeO6", "space_group": "P-31c", "property": "effective masses", "method": {"name": "r²SCAN without spin–orbit coupling or phonons, as the bare bands' conductivity masses, averaged over each edge's carriers at 300 K", "program": "The DFT code and BoltzTraP2 26.3.1", "known_error": "We have no test on bands as narrow as its holes', whose masses depend strongly on the functional, and whose real carriers often hop as small polarons, while in our tests the electrons' masses of 12 semiconductors were 8% off HSE06's."}, "notes": ["A carrier's mass is the harmonic mean over directions.", "The distance to the next band is the least at one k-point, among the states within 0.1 eV of the edge.", "The remaining notes are on the crystal's structure and ground state.", "The gap in r²SCAN is typically 20 to 30% too narrow, by our tests."], "structure": {"cell": {"a": 5.288, "c": 9.586}, "sites": [["Y", "2b", 0, 0, 0], ["Sc", "2c", "1/3", "2/3", 0.25], ["Te", "2d", "2/3", "1/3", 0.25], ["O", "12i", 0.0255, 0.3697, 0.6379]], "relaxed_in": "r²SCAN", "starting_structure": "a calculated one from the Alexandria database"}, "values": {"electron_mass_mₑ": 1.5, "electron_masses_by_direction_mₑ": {"in the ab plane": 1.6, "along c": 1.3}, "electron_density_of_states_mass_mₑ": 3.6, "effective_density_of_conduction_states_at_300_K_per_cm3": 1.7e+20, "conduction_bottom_at": "M", "distance_to_the_next_conduction_band_eV": 0.1, "hole_mass_mₑ": 5.8, "hole_masses_by_direction_mₑ": {"in the ab plane": 6.5, "along c": 4.8}, "hole_density_of_states_mass_mₑ": 11, "effective_density_of_valence_states_at_300_K_per_cm3": 9.3e+20, "valence_top_at": "M", "distance_to_the_next_valence_band_eV": 0.0}, "ground_state": {"method": "r²SCAN", "program": "dft", "energy_above_hull_meV_per_atom": 33, "magnetic_order": "none"}, "run_times": {"this_property": ["r²SCAN single point with band energies (18 atoms, 48 k-points, bands at 40 k-points): 15 s on 4 vCPUs (AMD EPYC).", "r²SCAN single point with band energies, 4 runs (18 atoms, 48 k-points): from 17 s (bands at 235 k-points) to 23 s (bands at 320 k-points) on 16 vCPUs (AMD EPYC), summing to 77 s.", "BoltzTraP2, band interpolation and Boltzmann transport (18 atoms, 7 bands, 516 irreducible k-points): 9 s on 4 vCPUs (AMD EPYC).", "Together these used 22 vCPU-minutes."]}}